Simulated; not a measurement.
{"formula": "SrRhCu", "space_group": "C2/m", "property": "Bader charges", "method": {"name": "r²SCAN, with Bader's analysis of the density", "program": "our DFT code", "known_error": "In our tests on over 100 crystals, our DFT code's and VASP's mean charges of an element differed by 0.01 e in the median, and by about 0.3 e at most, in perchlorates, where our DFT code's match a calculation with all the electrons."}, "notes": ["A Bader charge is not an oxidation state: in a salt it's usually smaller, and in an alloy it also counts how the atoms share the space.", "Our own script averages the atoms' charges, and gives any maximum of the density on a bond between two like atoms of a non-metal or metalloid to those atoms.", "Electrons between the atoms, as in an electride, count as an atom's unless the density has a maximum there."], "caution": "The crystal's structure or ground state is in some doubt; see the notes after the results.", "structure": {"cell": {"a": 11.027, "b": 4.16, "c": 6.011, "beta": 111.44}, "sites": [["Sr", "4i", 0.1092, 0, 0.3029], ["Rh", "4i", 0.3977, 0, 0.3068], ["Cu", "4i", 0.2134, 0, 0.8883]], "relaxed_in": "r²SCAN", "starting_structure": "a calculated one from the Alexandria database"}, "values": {"mean_charges_e": {"Sr": 1.32, "Rh": -1.01, "Cu": -0.31}, "mean_basin_volumes_Å3": {"Sr": 19.6, "Rh": 26.7, "Cu": 17.9}}, "ground_state": {"method": "r²SCAN", "program": "our DFT code", "energy_above_hull_meV_per_atom": 59, "magnetic_order": "ferromagnetic", "kind_of_order_is_decided_in_this_method": false}, "notes_on_the_results": {"notes": ["The remaining notes are on the crystal's structure and ground state.", "Another structure of this formula, one from Alexandria in space group Imma, lies 44 meV per atom below the crystal.", "The magnetic order is undecided, since the lowest states are too close to rank with confidence. DFT often gives a metal weak moments that the real one lacks, so this one's may not be real."]}, "run_times": {"this_property": ["Our DFT code, r²SCAN single point with Bader charges (6 atoms, 672 k-points, spin-polarised): 51 s on 16 vCPUs (AMD EPYC)."]}}